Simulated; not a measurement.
{"formula": "AgAl4", "space_group": "Immm", "property": "optical response and colour of a metal", "method": {"name": "r²SCAN", "program": "dft", "known_error": "In our tests on 21 metals, its reflectance near 633 nm missed the measured one by 4 percentage points in the median, but by 19 to 28 in copper, TiN and AuAl₂, and in an earlier test by 38 in VN."}, "notes": ["The spectrum is that of independent particles, without local fields or spin–orbit coupling. The free electrons' damping isn't calculated, but taken as 0.1 eV. The transitions between bands are smeared by 0.1 eV, and their lifetimes, which would smooth peaks and dips, are left out.", "A reflectance is a flat surface's at normal incidence, and the colour is that of its mirror reflection in daylight. They and ε are means over polarisations. The film is free-standing and has that mean ε, and the sunlight is AM1.5G. The sphere is far smaller than the wavelength, and a value for a range is a mean over photon energy. The dip is the lowest clear local minimum from 390 to 750 nm, and its place is only rough.", "r²SCAN puts the filled d bands of Ag too high, so any transitions from them begin too low, in a true metal by some tenths of an eV.", "The lowest plasmon is taken as the first energy at which ε₁ rises through zero with an ε₂ under 2, or under 5 if that zero is sharp. The strongest peak of energy loss can lie far higher. Over 8 eV ε₁ often grazes zero, so the plasmon can be many eV wide, and another zero could have counted. Its energy hasn't been tested against measurement."], "caution": "The crystal's structure or ground state is in some doubt; see the notes after the results.", "values": {"unscreened_plasma_energy_of_free_electrons_eV": 9.89, "least_unscreened_plasma_energy_over_polarisations_eV": 9.03, "polarisation_of_plasmon_and_onset": "along b", "lowest_plasmon_eV": 15.45, "interband_onset_eV": null, "reflectance_percent": {"450 nm": 81, "550 nm": 80, "633 nm": 79, "650 nm": 80}, "permittivity_at_633_nm": {"ε1": -28, "ε2": 27}, "dip_in_reflectance": {"wavelength_nm": 610, "reflectance_percent": 79}, "interband_ε2": {"0.5 eV": 105, "0.75 eV": 69, "1 eV": 44, "1.25 eV": 26, "1.5 eV": 21, "2 eV": 26, "3 eV": 12, "5 eV": 2.1}, "plasmonic_quality_−ε1/ε2_at_633_nm": 1.1, "colour_CIELAB": {"L*": 92, "a*": 0, "b*": -1, "C*": 1}, "sunlight_absorbed_by_an_opaque_piece_percent": 15, "daylight_through_a_10_nm_film_percent": 11, "width_of_hyperbolic_range_eV": 0.0, "absorption_of_a_small_sphere_in_water_um2_per_um3": {"400 to 700 nm": 5.9, "700 to 1350 nm": 1.4}, "mean_interband_ε2_from_800_to_2500_nm": 48}, "structure": {"cell": {"a": 2.823, "b": 4.059, "c": 14.217}, "sites": [["Ag", "2a", 0, 0, 0], ["Al", "4i", 0, 0, 0.2019], ["Al", "4i", 0, 0, 0.3981]], "relaxed_in": "r²SCAN", "starting_structure": "a calculated one from the Alexandria database"}, "ground_state": {"method": "r²SCAN", "program": "dft", "energy_above_hull_meV_per_atom": 48, "magnetic_order": "none"}, "notes_on_the_results": {"notes": ["The free electrons' plasma energy is 9.89 eV (9.0 along a, 10.8 along b and 9.8 along c). The plasmon is given for light polarised along b, where the crystal conducts best. With the transitions between bands, the lowest plasmon lies at 15.45 eV, where that polarisation's ε₁ rises through zero and ε₂, with the free electrons' part, is 0.33.", "Up to 8 eV, the mean ε₂ of the transitions between bands has a local peak of 27 at 1.8 eV. For light polarised along b, the ε₂ of the transitions between bands is already over 1 at 0.3 eV, the lowest energy that is looked at, so no onset is given. A clear window, in which it stays under 1 just above the plasmon, is looked for only where the plasmon lies under 5 eV.", "At 633 nm, depending on the polarisation, it reflects 80% along a, 82% along b and 76% along c, a contrast of 6 points.", "The absorption of a small sphere of it in water has no strong, clear peak between 0.5 and 5 eV, but rises to 64 μm² per μm³ by 5 eV. The sphere's plasmon needs ε₁ near −3.5 and a small ε₂.", "The remaining notes are on the crystal's structure and ground state.", "Another structure of this formula, one from Alexandria in space group R-3m, lies 37 meV per atom below the crystal."]}, "run_times": {"this_property": ["r²SCAN single point with independent-particle optics (5 atoms, 675 k-points, 43 bands, k·p interpolation between the k-points): 28 s on 4 vCPUs (AMD EPYC)."]}}